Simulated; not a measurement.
{"reaction": "SnCl4(NH2Me) → SnCl4 + MeNH2", "what": "Loss of NH2Me from tetrachloro(methylamine)tin as a neutral molecule, in the gas", "ligands": {"NH2Me": "methylamine"}, "about": "Each species is calculated as one uncharged molecule in vacuum, in its lowest form found, whatever its form in a real solid, liquid or vapour. Molecules are chosen to fill series, and some have never been made.", "series": ["Loss of NH2Me from MCl4(NH2Me) as a neutral molecule, in the gas", "Loss of L from SnCl4L as a neutral molecule, in the gas"], "method": {"program": "The DFT code, in Gaussian basis sets, with all electrons and scalar relativity (X2C).", "structures": "Shapes, conformers and spins were searched with the learned potential OrbMol-v2. The lowest few of each spin were then relaxed in PBE0-D3(BJ), which also gave the harmonic vibrations. That used x2c-TZVPPall on C and H, and the energies' basis on other atoms.", "energies": "Single points on those structures, each with a search for lower electronic states, in x2c-TZVPPall (quadruple zeta from K on) with added diffuse functions, and with no counterpoise correction. Open shells are unrestricted, and so is a singlet where that lowers it. Each species has the spin that is lowest in ωB97M-V, which is the main method. ωB97M(2) is a double hybrid.", "CCSD(T)": "On restricted Hartree–Fock orbitals, in x2c-TZVPPall, plus MP2's change on going to x2c-QZVPPall with added diffuse functions. Hf to Hg instead have cc-pwCVTZ-PP and cc-pwCVQZ-PP, with core potentials. The valence is correlated, with any shells just under it, and the rest is frozen. It isn't extrapolated to a complete basis.", "thermal_terms": "An ideal gas at 1 bar, of rigid rotors with PBE0-D3(BJ)'s unscaled harmonic vibrations. The entropy of modes under about 100 cm⁻¹ is damped by Grimme's formula. Only one conformer counts, so entropies and free energies of floppy molecules are rough. All the methods share these terms, and the spin–orbit shift.", "charges_and_bond_orders": "Intrinsic charges and spin populations come from the DFT code's own form of intrinsic atomic orbitals, and bond orders are Wiberg–Mayer indices in similar orbitals.", "spin_orbit_coupling": "Its shift is that of self-consistent two-component PBE0, in a triple-zeta basis with spin–orbit core potentials on heavy atoms. A light degenerate radical has its first-order lowering instead, and a free F, Cl or Br atom has its hydride's shift plus that lowering (an atom's from the DFT code's built-in PBE atom)."}, "check_against_measurements": "This reaction counts as unchecked, as the check had too few cases like it. On 25 measured binding enthalpies of neutral ligands (mostly CO on transition metals, and amines and ethers on group 13), ωB97M-V is off by a mean of 13 kJ/mol (12%), and misses the marks that were set beforehand.", "check_of_the_search": "Of 139 random reactions that were searched again, with 2.5 times the effort and other random starts, 0 of 263 species and 2 of 32 saddles came out over 4 kJ/mol lower. The largest fall in a barrier was 41 kJ/mol (13%). The reaction enthalpies moved by a mean of 0.1 kJ/mol (0.04%). That leaves out 1 whose repeat hadn't ended.", "products_less_reactants": {"enthalpy_at_298_K_kJ_per_mol": {"ωB97M-V": 78.0, "PBE0-D3(BJ)": 78.4, "r²SCAN-D4": 81.8, "ωB97M(2)": 77.9, "CCSD(T)": 76.2}, "agreement": "The 5 values agree on its sign. They span 6 kJ/mol, or 7% of ωB97M-V's.", "its_parts_kJ_per_mol": {"ωB97M-V electronic energy": 87.3, "spin–orbit shift": -0.2, "PBE0-D3(BJ) zero-point energy": -10.2, "heating to 298 K": 1.1}, "PBE0-D3(BJ)_entropy_at_298_K_J_per_mol_K": 151, "ωB97M-V_Gibbs_energy_at_1_bar_kJ_per_mol": {"298 K": 33, "500 K": 2, "700 K": -29}, "D3(BJ)_dispersion's_part_of_PBE0's_value_kJ_per_mol": 16.5}, "the_broken_bond_in_PBE0-D3(BJ)": {"ligand": "NH2Me", "distances_Å": {"Sn–N": 2.327}, "bond_order": 0.36, "relaxed_force_constant_N_per_m": 79, "ligand's_intrinsic_charge_e": 0.26, "ligand's_Bader_charge_e": 0.15, "electronic_energy_to_part_the_unrelaxed_fragments_kJ_per_mol": 136, "their_relaxation_afterwards_kJ_per_mol": {"the rest": -46, "the ligand": -2}}, "ceilings_on_the_rate": {"method": "A rough ceiling, as no path was searched: the equilibrium constant, times the rate at which the two products would rejoin if every collision of hard spheres 5 Å across did so, and at most kT/h. A barrier to rejoining, a change of spin or the need to line up makes the real rate lower, perhaps by powers of ten. It's the forward rate alone, in the high-pressure limit, so a small molecule at a reactor's pressure can be far slower, and a surface far faster. The rates aren't checked against measurements, and an error of 10 kJ/mol changes one 8-fold at 300 °C. The methods share their entropies, whose error can be tenfold too, and isn't in the spread.", "200 °C": {"log10_of_the_rate_per_s": {"ωB97M-V": 9.2, "PBE0-D3(BJ)": 9.2, "r²SCAN-D4": 8.8, "ωB97M(2)": 9.2, "CCSD(T)": 9.4}, "spread_across_methods_in_powers_of_ten": 0.6, "in_ωB97M-V": {"set_by": "the products' parting", "ΔH_kJ_per_mol": 76, "log10_of_the_prefactor_of_exp(−ΔH/RT)_per_s": 17.6}}, "300 °C": {"log10_of_the_rate_per_s": {"ωB97M-V": 10.7, "PBE0-D3(BJ)": 10.7, "r²SCAN-D4": 10.4, "ωB97M(2)": 10.7, "CCSD(T)": 10.9}, "spread_across_methods_in_powers_of_ten": 0.5, "in_ωB97M-V": {"set_by": "the products' parting", "ΔH_kJ_per_mol": 75, "log10_of_the_prefactor_of_exp(−ΔH/RT)_per_s": 17.5}}, "400 °C": {"log10_of_the_rate_per_s": {"ωB97M-V": 11.7, "PBE0-D3(BJ)": 11.7, "r²SCAN-D4": 11.4, "ωB97M(2)": 11.7, "CCSD(T)": 11.9}, "spread_across_methods_in_powers_of_ten": 0.4, "in_ωB97M-V": {"set_by": "the products' parting", "ΔH_kJ_per_mol": 73, "log10_of_the_prefactor_of_exp(−ΔH/RT)_per_s": 17.4}}}, "species": [{"species": "SnCl4(NH2Me)", "name": "tetrachloro(methylamine)tin", "formula": "CH5Cl4NSn", "spin": "singlet", "starts_relaxed": {"by the learned potential": 40, "by DFT, until clearly higher": 2}, "in_PBE0-D3(BJ)": {"bonds_to_the_centre": [{"ligand": "Cl", "count": 4, "distances_Å": {"Sn–Cl": 2.335}, "bond_order": 0.76, "relaxed_force_constant_N_per_m": 196, "ligand's_intrinsic_charge_e": -0.39}, {"ligand": "NH2Me", "count": 1, "distances_Å": {"Sn–N": 2.327}, "bond_order": 0.36, "relaxed_force_constant_N_per_m": 79, "ligand's_intrinsic_charge_e": 0.26}], "angles_degrees": {"Cl–Sn–Cl": [97, 98, 117, 121], "Cl–Sn–N": [81, 83, 84, 179]}, "centre's_charge_e": {"intrinsic": 1.29, "Bader": 2.12}, "dipole_moment_D": 6.27, "highest_filled_level_eV": -8.67, "orbital_gap_eV": 6.1, "zero_point_energy_kJ_per_mol": 191.6, "entropy_at_298_K_J_per_mol_K": 453, "strongest_harmonic_infrared_bands_[cm⁻¹,km/mol]": [[373, 207], [632, 34], [1044, 78], [1058, 44], [1625, 32]], "atoms_Å": "Sn 0.000 0.000 0.000; Cl 0.361 -2.257 0.478; Cl -1.316 1.217 1.503; Cl 0.120 0.787 -2.194; Cl 2.083 0.783 0.703; C -2.200 -1.709 -1.765; N -2.102 -0.751 -0.657; H -1.639 -2.604 -1.506; H -3.238 -1.979 -1.967; H -1.762 -1.264 -2.655; H -2.505 -1.135 0.191; H -2.619 0.097 -0.864"}}, {"species": "SnCl4", "name": "tin tetrachloride", "formula": "Cl4Sn", "spin": "singlet", "starts_relaxed": {"by the learned potential": 16, "by DFT, until clearly higher": 3}, "in_PBE0-D3(BJ)": {"bonds_to_the_centre": [{"ligand": "Cl", "count": 4, "distances_Å": {"Sn–Cl": 2.289}, "bond_order": 0.85, "relaxed_force_constant_N_per_m": 251, "ligand's_intrinsic_charge_e": -0.33}], "angles_degrees": {"Cl–Sn–Cl": [109, 110]}, "centre's_charge_e": {"intrinsic": 1.31, "Bader": 2.07}, "dipole_moment_D": 0.0, "highest_filled_level_eV": -9.78, "orbital_gap_eV": 6.59, "zero_point_energy_kJ_per_mol": 12.7, "entropy_at_298_K_J_per_mol_K": 364, "strongest_harmonic_infrared_bands_[cm⁻¹,km/mol]": [[123, 30], [403, 194]], "atoms_Å": "Sn 0.000 0.000 0.000; Cl -1.517 -1.010 -1.386; Cl 2.059 0.006 -1.000; Cl -0.657 2.154 0.410; Cl 0.115 -1.151 1.976"}}, {"species": "MeNH2", "name": "methylamine", "formula": "CH5N", "smiles": "CN", "spin": "singlet"}], "run_times": ["search over shapes, conformers and spins, with the learned potential OrbMol-v2, 3 runs (5 to 12 atoms): 12 to 84 s each on 4 vCPUs (AMD EPYC, Intel Xeon).", "PBE0-D3(BJ) relaxations and vibrations, in the DFT code (12 atoms): 178 s on 8 vCPUs (AMD EPYC).", "single points in four functionals, with PBE0's charges and bond orders, in the DFT code (12 atoms): 96 s on 8 vCPUs (AMD EPYC).", "PBE0-D3(BJ) relaxations and vibrations, in the DFT code, 2 runs (5 to 7 atoms): 18 to 192 s each on 4 vCPUs (AMD EPYC).", "single points in four functionals, with PBE0's charges and bond orders, in the DFT code, 2 runs (5 to 7 atoms): 11 to 29 s each on 4 vCPUs (AMD EPYC).", "PBE0 single points without and with spin–orbit coupling, in the DFT code, 3 runs (5 to 12 atoms): 3 to 23 s each on 4 vCPUs (AMD EPYC).", "CCSD(T) in a triple-zeta basis, and MP2 in a quadruple-zeta one, in the DFT code (12 atoms): 138 s on 16 vCPUs (AMD EPYC).", "CCSD(T) in a triple-zeta basis, and MP2 in a quadruple-zeta one, in the DFT code (5 atoms): 21 s on 8 vCPUs (AMD EPYC).", "CCSD(T) in a triple-zeta basis, and MP2 in a quadruple-zeta one, in the DFT code (7 atoms): 5 s on 4 vCPUs (AMD EPYC).", "PBE0-D3(BJ) single points of the two unrelaxed fragments, in the DFT code (5 atoms): 14 s on 4 vCPUs (AMD EPYC)."]}